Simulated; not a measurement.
{"formula": "La3Pd2Ge4", "space_group": "C2/m", "property": "Bader charges", "method": {"name": "r²SCAN, with Bader's analysis of the density", "program": "our DFT code", "known_error": "In our tests on over 100 crystals, our DFT code's and VASP's mean charges of an element differed by 0.01 e in the median, and by about 0.3 e at most, in perchlorates, where our DFT code's match a calculation with all the electrons."}, "notes": ["A Bader charge is not an oxidation state: in a salt it's usually smaller, and in an alloy it also counts how the atoms share the space.", "Our own script averages the atoms' charges, and gives any maximum of the density on a bond between two like atoms of a non-metal or metalloid to those atoms.", "Electrons between the atoms, as in an electride, count as an atom's unless the density has a maximum there."], "values": {"mean_charges_e": {"La": 1.59, "Pd": -0.94, "Ge": -0.72}, "mean_basin_volumes_Å3": {"La": 22.6, "Pd": 23.7, "Ge": 23.6}}, "structure": {"cell": {"a": 11.464, "b": 4.339, "c": 8.606, "beta": 101.47}, "sites": [["La", "2a", 0, 0, 0], ["La", "4i", 0.3351, 0, 0.3353], ["Pd", "4i", 0.3915, 0, 0.7206], ["Ge", "4i", 0.0526, 0, 0.385], ["Ge", "4i", 0.2775, 0, 0.9357]], "relaxed_in": "r²SCAN", "starting_structure": "a calculated one from the Alexandria database"}, "ground_state": {"method": "r²SCAN", "program": "our DFT code", "energy_above_hull_meV_per_atom": 1, "magnetic_order": "none"}, "run_times": {"this_property": ["Our DFT code, r²SCAN single point with Bader charges (9 atoms, 480 k-points): 19 s on 16 vCPUs (AMD EPYC)."]}}